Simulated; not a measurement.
{"formula": "Bi2SeS2", "space_group": "Immm", "property": "relaxed structure and formation energy", "method": {"name": "r²SCAN+rVV10", "program": "dft", "known_error": "On compounds with a large volume per atom in our tests, it missed measured formation enthalpies by 0.06 eV per atom and volumes by 1.7% on average. Its competing phases and elements may have used any of our builds. Put on one zero, their energies agreed within 0.13 meV per atom in nine of ten, but about one magnetic run in fifty ended in another state."}, "notes": ["The values with spin–orbit coupling rest on a further run, with no atom moved. All the others leave it out. In our tests on four compounds of Pb, formation energies lay 0.12 eV per atom below measured enthalpies on average without the coupling, and 0.03 below with it.", "The hull is built from a list of measured and predicted phases of these elements, in the same method. Most of those were relaxed by a learned potential and then loosely by DFT, which in a few left the potential's cell as it was.", "Without spin–orbit coupling, which lowers free atoms of Tl, Pb, Bi and Po, the cohesive energy is too high.", "The formation energy is relative to rhombohedral Bi, trigonal Se and orthorhombic S₈.", "Its two gaps alone don't show whether spin–orbit coupling has inverted the bands.", "Without spin–orbit coupling, the gap in r²SCAN+rVV10 of a compound of Pb, Bi or Po can be far wider than the real one, as it is in PbTe and Bi₂Te₃.", "With spin–orbit coupling a gap in r²SCAN+rVV10 is usually too narrow, unless the bands are inverted, so it needn't be nearer the real one than the gap without."], "values": {"formation_energy_eV_per_atom": -0.369, "energy_above_hull_meV_per_atom": 81, "cohesive_energy_eV_per_atom": 3.16, "band_gap_eV": 1.05, "gap_is_direct": false, "least_direct_gap_eV": 1.06, "density_g_per_cm3": 6.33, "volume_Å3_per_atom": 29.46, "magnetic_order": "none", "formation_energy_with_spin_orbit_eV_per_atom": -0.243, "band_gap_with_spin_orbit_eV": 0.32, "least_direct_gap_with_spin_orbit_eV": 0.34, "dimensions_of_bonding": 3, "is_polar": false, "nearest_neighbours_Å": {"Bi–S": 2.8, "Bi–Se": 2.92}, "neighbours": {"Bi": "4 S (2 at 2.80 and 2 at 2.81 Å) and 2 Se at 2.92 Å [BiS₄Se₂ octahedron, angles 84 to 96°]", "Se": "4 Bi at 2.92 Å", "S": "4 Bi (2 at 2.80 and 2 at 2.81 Å)"}, "lowest_mixture_of_other_formulas": [{"formula": "Bi2S3", "space_group": "Pnma", "share_of_atoms": 0.5, "formation_energy_eV_per_atom": -0.454, "structure_is_from": "the Materials Project"}, {"formula": "Bi2Se2S", "space_group": "R-3m", "share_of_atoms": 0.5, "formation_energy_eV_per_atom": -0.445, "structure_is_by_analogy": true}], "energy_above_that_mixture_meV_per_atom": 81}, "structure": {"cell": {"a": 4.084, "b": 5.56, "c": 12.974}, "sites": [["Bi", "4i", 0, 0, 0.1607], ["Se", "2b", 0, 0.5, 0.5], ["S", "4j", 0.5, 0, 0.3082]], "relaxed_in": "r²SCAN+rVV10", "before_relaxation": {"source": "a calculated one from the Open Quantum Materials Database", "space_group": "Pnnm", "cell": {"a": 5.591, "b": 13.309, "c": 4.159}, "sites": [["Bi", "4g", 0.3739, 0.3492, 0], ["Se", "2a", 0, 0, 0], ["S", "4g", 0.1691, 0.7086, 0]]}}, "notes_on_the_results": {"notes": ["DFT reaches this structure both by itself and after a learned potential has taken the relaxation's first steps. No distortion of lower symmetry was looked for, except any that an order of spins or orbitals brings, so the crystal may be unstable against one.", "The crystal's relaxation began in space group Pnnm with 10 atoms in the primitive cell, and ended within 0.03 Å of the higher symmetry of space group Immm.", "Through its 2 Se and 4 S, Bi shares edges with 7 Bi, and corners with 4 Bi (Bi–S/Se–Bi 164 to 180°).", "Another structure of this formula, one built by analogy with a form of Bi₂Te₂Se, in space group R-3m, lies 39 meV per atom below the crystal. That structure has a formation energy of −0.408 eV per atom and 27.3 Å³ per atom, and is listed with 5 atoms in its primitive cell. On its own mesh of k-points, that structure's gap is 1.1 eV in r²SCAN+rVV10.", "No moments survive from a start with parallel spins.", "The band gap is indirect, from a point near k = (0.01, 0.58, 0.01) to the zone-boundary point k = (0.5, 0.5, 0). The least direct gap lies at the zone-boundary point k = (0.5, 0.5, 0). Here k is in the reciprocal axes of the conventional cell."]}, "run_times": {"relaxation_and_ground_state": ["The learned potential PET-MAD, first guess at the structure, which DFT may not use (10 atoms): 9 s on 4 vCPUs (Intel Xeon).", "r²SCAN+rVV10 single point, 5 runs: from 9 s (5 atoms, 64 k-points, spin-polarised) to 22 s (10 atoms, 32 k-points, spin-polarised) on 4 vCPUs (AMD EPYC), summing to 72 s.", "r²SCAN+rVV10 relaxation, 3 runs: from 13 s (5 atoms, 64 k-points, 5 steps) to 70 s (10 atoms, 32 k-points, 15 steps) on 4 vCPUs (AMD EPYC), summing to 1.9 min.", "r²SCAN+rVV10 relaxation, 2 runs (6 steps): 8 s (5 atoms, 243 k-points) and 12 s (10 atoms, 140 k-points) on 16 vCPUs (AMD EPYC).", "r²SCAN+rVV10 single point with band energies, 5 runs (5 atoms, 64 k-points): from 8 s (bands at 17 k-points) to 14 s (bands at 98 k-points) on 4 vCPUs (AMD EPYC), summing to 52 s.", "r²SCAN+rVV10+SOC single point with band energies (5 atoms, 48 k-points, bands at 11 k-points): 15 s on 4 vCPUs (AMD EPYC).", "r²SCAN+rVV10+SOC single point with band energies (5 atoms, 48 k-points, with a search for the band edges over many further k-points): 11 s on 16 vCPUs (AMD EPYC).", "Together these used 26 vCPU-minutes."]}}